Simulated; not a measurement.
{"formula": "C18H16CoN6O2S2", "space_group": "P-1", "property": "band gap and magnetic moments under pressure", "method": {"name": "r²SCAN+rVV10, from cells of slightly less and more volume with the shape and atoms relaxed, at 0 K", "program": "dft", "known_error": "In our tests of r²SCAN on nine mostly stiff crystals without moments, the gap's dE/d ln V was on average 1.0 eV from the measured one and its dE/dP 7 meV per GPa, though a soft crystal's error per GPa can be many times that, and those tests say nothing of a magnet's slopes."}, "notes": ["Its molecules, chains or layers are only weakly bound to one another, so the modulus, and any slope per GPa, is rough.", "The remaining notes are on the crystal's structure and ground state.", "Without a U, the gap in r²SCAN+rVV10 of a compound with moments on an open d shell can be several times too narrow.", "r²SCAN+rVV10 can choose the wrong magnetic order, or give one to a crystal that really has none."], "caution": "Some of these results are doubtful; see the notes after them.", "values": {"gap_slope_with_pressure_meV_per_GPa": -58.0, "gap_slope_with_log_volume_eV": 0.72, "least_direct_gap_slope_with_log_volume_eV": 0.36, "log_moment_slope_with_log_volume": -0.03, "hydrostatic_bulk_modulus_GPa": 12.4}, "structure": {"cell": {"a": 7.577, "b": 7.699, "c": 9.423, "alpha": 101.43, "beta": 99.26, "gamma": 117.08}, "sites": [["Co", "1a", 0, 0, 0], ["C", "2i", 0.0225, 0.853, 0.3955], ["C", "2i", 0.1729, 0.3798, 0.2931], ["C", "2i", 0.2087, 0.0483, 0.5067], ["C", "2i", 0.2201, 0.7612, 0.0546], ["C", "2i", 0.2492, 0.15, 0.7832], ["C", "2i", 0.3774, 0.721, 0.0977], ["C", "2i", 0.4012, 0.9188, 0.7756], ["C", "2i", 0.428, 0.115, 0.8161], ["C", "2i", 0.4318, 0.1067, 0.1761], ["O", "2i", 0.1963, 0.2122, 0.8929], ["N", "2i", 0.0946, 0.2348, 0.1847], ["N", "2i", 0.1532, 0.1149, 0.6403], ["N", "2i", 0.2454, 0.9501, 0.0915], ["H", "2i", 0.0226, 0.2734, 0.5559], ["H", "2i", 0.0586, 0.8105, 0.2917], ["H", "2i", 0.0677, 0.6409, 0.9836], ["H", "2i", 0.2517, 0.7864, 0.7108], ["H", "2i", 0.2591, 0.1717, 0.4552], ["H", "2i", 0.3367, 0.022, 0.5387], ["H", "2i", 0.3489, 0.5653, 0.062], ["H", "2i", 0.4471, 0.2574, 0.2041], ["S", "2i", 0.2797, 0.5757, 0.4429]], "relaxed_in": "r²SCAN+rVV10", "starting_structure": "a measured one from the Crystallography Open Database"}, "ground_state": {"method": "r²SCAN+rVV10", "program": "dft", "energy_above_hull_meV_per_atom": 227, "band_gap_eV": 1.45, "magnetic_order": "ferromagnetic", "kind_of_order_is_decided_in_this_method": false}, "notes_on_the_results": {"notes": ["With 2% less and more volume (steps of 0.02 in ln V), and the shape and atoms relaxed, in the same magnetic order, the pressure changes by +0.23 and −0.26 GPa, which is a bulk modulus of 12.4 GPa. Each 1% of volume changes a by 0.32%, b by 1.05% and c by 0.34%, and the angles too.", "The r²SCAN+rVV10 gap changes by −14 meV when squeezed and by +15 meV when stretched, so dE/d ln V is 0.72 eV and dE/dP is −58.0 meV per GPa.", "The least direct gap changes by −7 meV when squeezed and by +8 meV when stretched, so its dE/d ln V is 0.36 eV and its dE/dP is −29.1 meV per GPa.", "The integral of the spin density's size, which is 0.07 μB per atom, changes by +0.01% when squeezed and by −0.09% when stretched, so d ln m/d ln V is −0.03. The net moment doesn't change.", "A slope of under 1 eV in the volume is within the method's error, so even its sign is unsure.", "The remaining notes are on the crystal's structure and ground state.", "The magnetic order is undecided, since the lowest states are too close to rank with confidence. The spins lie 7.6 Å or more apart and hardly couple, so they would be paramagnetic at all but the lowest temperatures.", "With one of its ions in another spin state, the crystal lies lower than in the state to which the values belong."]}, "run_times": {"this_property": ["r²SCAN+rVV10 relaxation in a fixed cell, 11 runs (45 atoms, 100 k-points, spin-polarised): from 58 s (1 step) to 4.9 min (10 steps) on 16 vCPUs (AMD EPYC), summing to 35 min.", "r²SCAN+rVV10 single point with band energies, 3 runs (45 atoms, 100 k-points, spin-polarised): from 52 s (bands at 55 k-points) to 58 s (bands at 56 k-points) on 16 vCPUs (AMD EPYC), summing to 2.8 min.", "Together these used 10 vCPU-hours."]}}